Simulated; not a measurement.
{"formula": "Nb6Ni7", "space_group": "R-3m", "property": "magnetic moments under pressure", "method": {"name": "r²SCAN, from cells of slightly less and more volume with the shape and atoms relaxed, at 0 K", "program": "dft", "known_error": "In our tests of r²SCAN on three strongly magnetic metals, the net moment's fall with pressure was within 12% of the measured one in two of them, but three times too small in YFe₂, and in 29 crystals whose d ln m/d ln V was 1 or more, another meta-GGA found no magnetic order in half, and typically differed by a factor of two in the rest."}, "notes": ["The remaining notes are on the crystal's structure and ground state.", "r²SCAN can give a metal moments that are too large, or that the real one lacks, and can choose the wrong order."], "caution": "The crystal's structure or ground state is in some doubt; see the notes after the results.", "values": {"log_moment_slope_with_log_volume": 3.58, "hydrostatic_bulk_modulus_GPa": 210}, "structure": {"cell": {"a": 4.842, "c": 26.326}, "sites": [["Nb", "6c", 0, 0, 0.1686], ["Nb", "6c", 0, 0, 0.3446], ["Nb", "6c", 0, 0, 0.4506], ["Ni", "3a", 0, 0, 0], ["Ni", "18h", 0.1661, 0.8339, 0.9241]], "relaxed_in": "r²SCAN", "starting_structure": "a calculated one from the Materials Project"}, "ground_state": {"method": "r²SCAN", "program": "dft", "energy_above_hull_meV_per_atom": 17, "magnetic_order": "antiferromagnetic", "kind_of_order_is_decided_in_this_method": false}, "notes_on_the_results": {"notes": ["With 2% less and more volume (steps of 0.02 in ln V), and the shape and atoms relaxed, in the same magnetic order, the pressure changes by +4.38 and −4.01 GPa, which is a bulk modulus of 210 GPa. Each 1% of volume changes a by 0.33% and c by 0.35%.", "The integral of the spin density's size, which is 0.28 μB per atom, changes by −7.12% when squeezed and by +7.20% when stretched, so d ln m/d ln V is 3.58.", "The remaining notes are on the crystal's structure and ground state.", "The magnetic order is undecided, since the lowest states are too close to rank with confidence."]}, "run_times": {"this_property": ["r²SCAN relaxation in a fixed cell, 5 runs (26 atoms, 256 k-points, spin-polarised): from 42 s (1 step) to 1.9 min (3 steps) on 16 vCPUs, summing to 6.7 min."]}}